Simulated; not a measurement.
{"material": "amorphous SiO₂/largely crystalline HfO₂ with an oxide layer of 75% Ta and 25% Nb", "family": "dipole layers between amorphous silica and largely crystalline hafnia", "design": {"dopant": "Ta", "codopant": "Nb", "share": 25}, "added_cations_1e14_per_cm2": {"Nb": 1.81, "Ta": 5.44}, "method": "Learned potentials made this structure. NEP89 quenched the two films, and PET-MAD relaxed them, and then, with every mass set to 25 u, melted the middle of the stack at 5000 K, held it at 3200 K for 4.5 ps, cooled it to 1400 K in 9 ps and then to 100 K, and relaxed it. r²SCAN at 500 eV (PAW, Γ point, dipole correction) then relaxed it for up to 12 steps, towards 0.12 eV/Å. Atoms tagged 0 stayed where the potentials put them, and those tagged 2 moved as one body. The undoped stacks' and crystalline oxides' values were calculated beforehand in the DFT code, with the same PAW files. A threshold shift is the vacuum step of a blank, which is the same stack with a layer of HfO₂, less this stack's.", "check_against_measurements": "This method missed its check: for six elements, differences between mean shifts were 0.32 V off, where 0.25 was allowed and predicting no change gives 0.44. That supports a large change's direction, and not its size. The other quantities are unchecked. No measured shift was compared for Nb.", "limits": "There is no silicon channel, gate metal or fixed charge, and the layer was put at the interface by hand. The potentials have no explicit long-range electrostatics. PET-MAD's energies favour large dipoles more than r²SCAN's do, so it probably exaggerates differences between layers. The slab's free faces can set its gap. The melt's height is fixed by an assumed volume for each oxide, which the added thickness mostly repeats.", "note": "This is one small glass. Its step scatters from glass to glass by 0.6 to 1.2 V, depending on the layer, so only the mean of many is a prediction. A state's shares are as the DFT code divides it among the atoms, and another division would give other shares.", "zero_of_the_shifts": "The blank only adds HfO₂ to HfO₂, which should shift nothing, yet its vacuum step lies 0.26 ± 0.05 V from that of the stack with no layer, for an unknown cause. So the zero of these shifts is unsure by about that much, and those from the blank were mostly more negative than the measured ones. This layer's mean shift is negative from the blank and positive from the stack with no layer, so the calculation doesn't show which way it moves a threshold.", "threshold_shift_of_all_cells_V": {"mean": -0.196, "standard_error": 0.076, "cells": 127, "mean_from_the_stack_with_no_layer": 0.067}, "r2SCAN": {"vacuum_step_hafnia_less_silica_eV": -1.411, "slab_gap_eV": 3.572, "highest_filled_state_shares": {"Si": 0.0, "O": 0.95, "Hf": 0.04, "Ta": 0.0, "Nb": 0.0}, "lowest_empty_state_shares": {"Si": 0.0, "O": 0.33, "Hf": 0.05, "Ta": 0.08, "Nb": 0.55}, "threshold_shift_V": -0.681, "largest_force_left_eV_per_angstrom": 0.095, "dopants": {"Nb": {"effective_coordination_number": 5.11, "oxygen_bond_angstrom": 1.951, "share_of_its_oxygens_on_Si": 0.0, "share_of_its_oxygens_on_Hf": 0.64}, "Ta": {"effective_coordination_number": 4.97, "oxygen_bond_angstrom": 1.928, "share_of_its_oxygens_on_Si": 0.11, "share_of_its_oxygens_on_Hf": 0.59}}, "Si_O_Si_bridges": 46, "oxygens_on_one_Si": 4, "O_O_bonds": 0}, "structure_from_the_learned_potentials": {"cell_angstrom": [10.5, 10.5, 30.0], "elements": "Si O Si Si Si O O O O Si O O Si O O O O O Si O O Si O O Si Si O Si O Si O O O O Si O O Si O Si O O O Si Si O Si Si Si O Si O O O Si O O O O O O O O Si O O O O O Si O O O Hf Hf Hf Hf Hf Hf O Hf O Hf O O O O O Hf Hf O O O O Hf O O O Hf O O O O O Hf O O O O Hf Hf Hf Hf O O O O O O O O Hf O Hf O O O Hf O O O O Hf O O O O Hf O Hf O O Hf O O O Ta O Ta Ta O O O O O O Ta O O O O O O Nb O O O O Nb Ta Ta O", "tags": "1111011000111011111000110010011000100100011110010011110001100100001101111212212111112121222112222111121212112122121122111121122111221122222212221111111111111111111111111111", "positions_angstrom": [[8.947, 8.577, 12.022], [10.337, 7.838, 12.31], [6.739, 6.984, 13.739], [2.261, 7.279, 9.633], [8.864, 7.868, 6.467], [9.188, 1.372, 14.368], [1.686, 5.946, 10.389], [5.533, 2.681, 6.805], [7.373, 4.471, 6.165], [2.384, 2.802, 9.02], [1.746, 9.3, 13.417], [9.303, 3.917, 10.455], [4.975, 5.924, 11.688], [10.433, 10.126, 8.696], [4.334, 9.828, 10.308], [8.491, 1.005, 9.877], [8.698, 8.326, 10.447], [3.289, 1.741, 9.847], [7.768, 7.484, 9.443], [9.747, 3.645, 5.516], [7.304, 3.575, 8.609], [9.928, 2.061, 5.896], [6.118, 5.782, 12.832], [7.781, 7.883, 12.908], [4.35, 5.27, 8.925], [6.373, 3.944, 7.315], [2.086, 8.377, 10.863], [0.784, 9.171, 7.683], [3.167, 4.187, 8.805], [2.046, 5.464, 11.929], [3.342, 9.445, 15.858], [6.188, 0.344, 5.786], [8.029, 0.079, 7.631], [1.421, 7.861, 8.369], [0.139, 3.297, 11.144], [2.064, 2.247, 7.557], [4.922, 0.519, 8.138], [7.188, 0.864, 10.876], [10.311, 8.581, 6.546], [8.949, 4.845, 6.297], [3.718, 6.763, 9.004], [1.001, 4.255, 12.156], [5.252, 0.442, 15.086], [8.524, 4.528, 9.182], [4.569, 0.803, 9.669], [1.906, 10.106, 7.0], [2.13, 1.106, 6.424], [9.118, 1.17, 12.799], [5.07, 1.144, 6.638], [5.334, 5.141, 7.656], [5.511, 8.799, 10.723], [6.676, 9.836, 11.284], [5.85, 1.561, 10.308], [7.916, 5.915, 9.744], [7.746, 10.481, 6.026], [3.649, 1.097, 5.84], [9.071, 6.394, 5.792], [5.292, 5.205, 10.265], [3.621, 5.119, 12.091], [9.815, 1.931, 7.525], [0.899, 1.515, 5.425], [0.193, 9.672, 15.991], [9.45, 4.824, 7.854], [9.256, 0.728, 8.464], [8.181, 7.773, 7.952], [7.981, 8.925, 5.586], [4.858, 7.587, 11.608], [7.654, 1.61, 12.222], [8.751, 1.072, 5.308], [1.416, 8.122, 12.346], [6.243, 8.0, 9.532], [1.043, 2.934, 9.866], [0.267, 0.779, 19.098], [7.066, 9.08, 24.262], [8.824, 2.804, 15.714], [8.816, 6.496, 23.164], [5.314, 1.245, 23.161], [3.493, 4.743, 20.584], [5.314, 6.494, 23.165], [3.582, 0.67, 19.058], [7.022, 4.891, 20.612], [8.5, 3.589, 20.287], [8.984, 1.798, 19.122], [3.762, 6.018, 18.991], [1.813, 10.375, 24.632], [8.58, 9.949, 18.824], [0.069, 5.088, 22.684], [8.92, 8.816, 21.025], [0.065, 9.083, 24.263], [1.814, 6.495, 23.168], [0.062, 10.337, 22.679], [8.429, 7.52, 17.361], [3.551, 3.234, 19.238], [3.563, 10.332, 22.677], [0.065, 3.831, 24.265], [7.066, 2.358, 22.873], [1.812, 2.681, 24.689], [5.296, 6.298, 21.008], [8.959, 7.519, 19.39], [1.952, 0.971, 21.004], [8.931, 0.909, 21.035], [8.816, 7.932, 24.69], [8.797, 1.38, 17.084], [5.314, 10.373, 24.634], [7.214, 10.027, 20.57], [0.066, 7.613, 22.873], [2.549, 5.068, 15.177], [1.872, 8.951, 20.836], [8.813, 10.374, 24.638], [1.768, 2.228, 19.105], [8.816, 1.245, 23.163], [3.565, 9.081, 24.262], [0.083, 9.983, 20.599], [1.815, 7.935, 24.692], [5.105, 0.917, 21.091], [6.961, 8.236, 19.533], [7.067, 10.331, 22.678], [3.564, 7.607, 22.876], [0.185, 8.556, 19.024], [7.15, 9.586, 16.027], [2.182, 7.056, 17.244], [5.135, 2.041, 19.372], [0.064, 2.365, 22.87], [8.875, 9.624, 16.93], [1.676, 3.722, 20.694], [7.066, 7.608, 22.874], [8.812, 5.123, 24.635], [1.803, 7.359, 19.271], [6.991, 1.234, 19.389], [10.473, 3.235, 18.894], [5.315, 2.681, 24.687], [3.561, 5.08, 22.682], [10.382, 4.628, 20.447], [2.246, 4.148, 17.429], [7.062, 5.082, 22.679], [3.564, 2.358, 22.874], [5.313, 5.122, 24.637], [3.564, 3.829, 24.265], [8.816, 2.682, 24.691], [1.812, 1.247, 23.159], [5.54, 2.303, 17.375], [5.315, 7.932, 24.688], [7.065, 3.829, 24.263], [1.815, 5.124, 24.644], [5.389, 7.954, 17.324], [7.436, 6.389, 15.048], [1.928, 3.085, 15.727], [9.258, 10.104, 12.407], [7.079, 5.939, 16.885], [1.758, 10.14, 15.1], [5.525, 7.958, 14.342], [1.871, 1.759, 17.075], [3.557, 8.557, 19.17], [10.266, 2.014, 12.029], [1.94, 6.72, 12.938], [0.035, 6.086, 19.139], [5.423, 2.231, 15.557], [1.783, 1.387, 14.566], [5.246, 5.409, 16.579], [8.08, 4.418, 16.908], [8.738, 6.125, 20.981], [3.815, 2.952, 15.052], [5.462, 3.673, 20.632], [3.226, 5.611, 16.776], [6.973, 2.98, 14.874], [5.196, 9.022, 20.813], [1.978, 6.244, 20.977], [0.144, 3.544, 15.394], [5.193, 7.536, 19.419], [5.324, 9.108, 15.796], [3.486, 10.065, 20.602], [6.767, 5.908, 18.864]]}, "structure_after_r2SCAN": {"cell_angstrom": [10.5, 10.5, 30.0], "elements": "Si O Si Si Si O O O O Si O O Si O O O O O Si O O Si O O Si Si O Si O Si O O O O Si O O Si O Si O O O Si Si O Si Si Si O Si O O O Si O O O O O O O O Si O O O O O Si O O O Hf Hf Hf Hf Hf Hf O Hf O Hf O O O O O Hf Hf O O O O Hf O O O Hf O O O O O Hf O O O O Hf Hf Hf Hf O O O O O O O O Hf O Hf O O O Hf O O O O Hf O O O O Hf O Hf O O Hf O O O Ta O Ta Ta O O O O O O Ta O O O O O O Nb O O O O Nb Ta Ta O", "tags": "1111011000111011111000110010011000100100011110010011110001100100001101111212212111112121222112222111121212112122121122111121122111221122222212221111111111111111111111111111", "positions_angstrom": [[9.03, 8.533, 11.998], [10.444, 7.866, 12.327], [6.896, 6.862, 13.728], [2.268, 7.272, 9.625], [8.864, 7.868, 6.467], [9.422, 1.286, 14.342], [1.686, 5.944, 10.385], [5.533, 2.681, 6.805], [7.373, 4.471, 6.165], [2.384, 2.802, 9.02], [1.971, 9.251, 13.428], [9.306, 3.913, 10.452], [5.007, 5.897, 11.695], [10.433, 10.126, 8.696], [4.366, 9.824, 10.322], [8.496, 0.998, 9.883], [8.771, 8.298, 10.426], [3.305, 1.744, 9.842], [7.792, 7.479, 9.447], [9.747, 3.645, 5.516], [7.304, 3.575, 8.609], [9.928, 2.061, 5.896], [6.171, 5.72, 12.818], [7.876, 7.78, 12.845], [4.35, 5.27, 8.925], [6.373, 3.944, 7.315], [2.157, 8.357, 10.865], [0.784, 9.171, 7.683], [3.167, 4.187, 8.805], [2.069, 5.44, 11.912], [3.66, 9.367, 15.89], [6.188, 0.344, 5.786], [8.029, 0.079, 7.631], [1.421, 7.861, 8.369], [0.145, 3.29, 11.126], [2.064, 2.247, 7.557], [4.922, 0.519, 8.138], [7.212, 0.843, 10.908], [10.311, 8.581, 6.546], [8.949, 4.845, 6.297], [3.718, 6.763, 9.004], [1.008, 4.244, 12.137], [5.628, 0.317, 15.086], [8.523, 4.526, 9.182], [4.588, 0.801, 9.678], [1.906, 10.106, 7.0], [2.13, 1.106, 6.424], [9.19, 1.124, 12.781], [5.07, 1.144, 6.638], [5.334, 5.141, 7.656], [5.534, 8.791, 10.756], [6.701, 9.817, 11.326], [5.87, 1.541, 10.34], [7.92, 5.91, 9.749], [7.746, 10.481, 6.026], [3.649, 1.097, 5.84], [9.071, 6.394, 5.792], [5.305, 5.204, 10.254], [3.643, 5.082, 12.067], [9.815, 1.931, 7.525], [0.899, 1.515, 5.425], [0.528, 9.582, 15.995], [9.45, 4.824, 7.854], [9.256, 0.728, 8.464], [8.181, 7.773, 7.952], [7.981, 8.925, 5.586], [4.889, 7.563, 11.632], [7.705, 1.574, 12.262], [8.751, 1.072, 5.308], [1.527, 8.105, 12.363], [6.274, 8.0, 9.564], [1.041, 2.936, 9.846], [0.695, 0.561, 19.123], [7.516, 8.8, 24.281], [9.196, 2.663, 15.755], [9.266, 6.216, 23.182], [5.764, 0.964, 23.179], [3.944, 4.503, 20.585], [5.764, 6.214, 23.183], [4.034, 0.424, 19.071], [7.465, 4.682, 20.612], [8.927, 3.373, 20.287], [9.417, 1.584, 19.164], [4.198, 5.798, 19.002], [2.263, 10.095, 24.65], [8.998, 9.733, 18.821], [0.519, 4.807, 22.702], [9.367, 8.581, 21.014], [0.515, 8.803, 24.281], [2.264, 6.214, 23.186], [0.511, 10.057, 22.697], [8.818, 7.351, 17.34], [3.981, 2.988, 19.27], [4.013, 10.052, 22.695], [0.515, 3.55, 24.283], [7.516, 2.077, 22.891], [2.262, 2.401, 24.707], [5.733, 6.053, 21.022], [9.401, 7.308, 19.376], [2.396, 0.717, 21.024], [9.375, 0.662, 21.054], [9.266, 7.652, 24.708], [9.177, 1.229, 17.115], [5.764, 10.093, 24.652], [7.656, 9.798, 20.59], [0.516, 7.333, 22.891], [2.896, 4.941, 15.2], [2.312, 8.7, 20.877], [9.263, 10.093, 24.656], [2.194, 1.997, 19.14], [9.266, 0.965, 23.181], [4.015, 8.8, 24.28], [0.534, 9.747, 20.616], [2.264, 7.654, 24.71], [5.552, 0.654, 21.103], [7.406, 8.021, 19.546], [7.517, 10.05, 22.696], [4.014, 7.326, 22.894], [0.624, 8.342, 19.044], [7.479, 9.422, 16.037], [2.62, 6.928, 17.285], [5.575, 1.806, 19.392], [0.514, 2.085, 22.888], [9.211, 9.495, 16.92], [2.111, 3.486, 20.708], [7.516, 7.327, 22.892], [9.262, 4.843, 24.653], [2.231, 7.142, 19.309], [7.43, 1.006, 19.421], [10.91, 3.021, 18.916], [5.765, 2.401, 24.706], [4.011, 4.8, 22.7], [10.832, 4.414, 20.453], [2.712, 4.015, 17.463], [7.512, 4.801, 22.698], [4.014, 2.078, 22.892], [5.763, 4.842, 24.655], [4.013, 3.549, 24.283], [9.266, 2.401, 24.709], [2.262, 0.966, 23.178], [5.964, 2.102, 17.402], [5.765, 7.652, 24.706], [7.515, 3.549, 24.281], [2.264, 4.844, 24.662], [5.76, 7.83, 17.375], [7.695, 6.247, 14.976], [2.308, 2.983, 15.757], [9.281, 10.067, 12.374], [7.489, 5.824, 16.853], [2.086, 10.08, 15.118], [5.729, 7.838, 14.395], [2.29, 1.622, 17.097], [3.99, 8.33, 19.219], [10.3, 1.981, 11.974], [1.991, 6.676, 12.944], [0.478, 5.87, 19.14], [5.804, 2.098, 15.582], [2.113, 1.329, 14.572], [5.649, 5.286, 16.58], [8.521, 4.331, 16.885], [9.18, 5.898, 20.983], [4.202, 2.841, 15.096], [5.927, 3.441, 20.62], [3.644, 5.484, 16.78], [7.338, 2.896, 14.932], [5.638, 8.748, 20.857], [2.41, 5.984, 20.992], [0.507, 3.418, 15.461], [5.635, 7.317, 19.443], [5.627, 8.995, 15.849], [3.93, 9.824, 20.62], [7.17, 5.706, 18.849]]}, "run_times": ["melt and quench of 2 cells with the learned potential PET-MAD, 64 runs (172 atoms): 3,466 to 6,627 s each on 4 vCPUs (AMD EPYC, Intel Xeon).", "r²SCAN relaxation, 128 runs (172 atoms): 137 to 808 s each on 16 vCPUs (AMD EPYC, Intel Xeon).", "HSE06 single point, 4 runs (172 atoms): 474 to 618 s each on 16 vCPUs (AMD EPYC)."]}